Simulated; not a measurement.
{"material": "amorphous SiO₂/largely crystalline HfO₂ with an oxide layer of La, at 3.6×10¹⁴ cations/cm²", "family": "thinner and thicker dipole layers between amorphous silica and largely crystalline hafnia", "design": {"dopant": "La", "codopant": null, "share": 50, "cations": 4}, "added_cations_1e14_per_cm2": {"La": 3.63}, "method": "Learned potentials made this structure. NEP89 quenched the two films, and PET-MAD relaxed them, and then, with every mass set to 25 u, melted the middle of the stack at 5000 K, held it at 3200 K for 4.5 ps, cooled it to 1400 K in 9 ps and then to 100 K, and relaxed it. r²SCAN at 500 eV (PAW, Γ point, dipole correction) then relaxed it for up to 12 steps, towards 0.12 eV/Å. Atoms tagged 0 stayed where the potentials put them, and those tagged 2 moved as one body. The undoped stacks' and crystalline oxides' values were calculated beforehand in the DFT code, with the same PAW files. A threshold shift is the vacuum step of a blank, which is the same stack with a layer of HfO₂, less this stack's. The blank's layer has as many cations as this one. What HSE06 adds to the blank is taken from a blank with eight. No cell was tested for whether bonds still join the silica to the hafnia.", "check_against_measurements": "At this dose the method failed its check. With La, Al and Y, mean shifts from the blank were 0.165 V off, where predicting no shift gives 0.166, though the three came out in the measured order. From the stack with no layer, which wasn't the check's zero, they were 0.05 V off. The measured values were interpolated or scaled from other doses, and the other elements and quantities are unchecked at this one. Measured with La alone, in other stacks: −55 mV for each 10¹⁴/cm² (Suarez-Segovia et al., IEEE Electron Device Letters), and −0.35 V from a cap of unknown dose (Sato et al., VLSI Symposium 2008).", "limits": "There is no silicon channel, gate metal or fixed charge, and the layer was put at the interface by hand. The potentials have no explicit long-range electrostatics. PET-MAD's energies favour large dipoles more than r²SCAN's do, so it probably exaggerates differences between layers. The slab's free faces can set its gap. The melt's height is fixed by an assumed volume for each oxide, which the added thickness mostly repeats.", "note": "This is one small glass. Its step scatters from glass to glass by 0.6 to 1.2 V, depending on the layer, so only the mean of many is a prediction. A state's shares are as the DFT code divides it among the atoms, and another division would give other shares.", "zero_of_the_shifts": "The blank only adds HfO₂ to HfO₂, which should shift nothing, yet its vacuum step lies 0.21 ± 0.05 V from that of the stack with no layer, for an unknown cause. So the zero of these shifts is unsure by about that much, and those from the blank were mostly more negative than the measured ones.", "threshold_shift_of_all_cells_V": {"mean": -0.358, "standard_error": 0.069, "cells": 128, "mean_from_the_stack_with_no_layer": -0.145}, "r2SCAN": {"vacuum_step_hafnia_less_silica_eV": -1.721, "slab_gap_eV": 3.736, "highest_filled_state_shares": {"O": 0.93, "Si": 0.02, "Hf": 0.01, "La": 0.04}, "lowest_empty_state_shares": {"O": 0.44, "Si": 0.0, "Hf": 0.43, "La": 0.12}, "threshold_shift_V": 0.492, "largest_force_left_eV_per_angstrom": 0.084, "dopants": {"La": {"effective_coordination_number": 4.83, "oxygen_bond_angstrom": 2.383, "share_of_its_oxygens_on_Si": 0.37, "share_of_its_oxygens_on_Hf": 0.74}}, "Si_O_Si_bridges": 40, "oxygens_on_one_Si": 16, "O_O_bonds": 0}, "structure_from_the_learned_potentials": {"cell_angstrom": [10.5, 10.5, 28.0], "elements": "O Si Si O O O Si O O O O Si O Si Si O Si Si O O O Si Si O O O O O O O O O Si O O O Si Si O O O Si O O O O Si O Si O Si O O O O Si O O Si Si O O Si Si O O Si O Si O O O Hf O O Hf O O Hf O O O Hf Hf Hf O O Hf O O Hf O O Hf O O O Hf O O O O O O Hf Hf O O O O O O O O O O O Hf Hf O O O O O O Hf Hf O O Hf O O Hf Hf Hf O O O O Hf O Hf Hf Hf La O O O La O La La O O", "tags": "1101111001111010111110111011011110010100000000110000011001111100100100001221221122211221221112221111111221112112122212211121221222112222211112211111111111", "positions_angstrom": [[1.628, 2.342, 9.325], [1.907, 5.377, 10.649], [0.545, 3.571, 8.925], [9.234, 10.478, 12.849], [10.368, 2.296, 12.665], [7.75, 2.083, 11.892], [4.703, 3.502, 13.748], [4.433, 6.752, 5.338], [5.133, 9.379, 5.834], [8.157, 9.32, 10.131], [4.902, 5.547, 9.546], [8.008, 7.859, 10.808], [0.299, 8.492, 13.905], [8.955, 9.348, 6.975], [6.7, 8.324, 14.201], [5.259, 4.156, 5.394], [9.902, 3.847, 15.518], [9.358, 8.925, 13.364], [9.568, 5.228, 14.804], [4.383, 1.947, 9.703], [7.668, 4.554, 12.664], [8.358, 6.497, 8.228], [5.325, 8.818, 11.594], [5.407, 3.279, 12.3], [2.916, 4.068, 10.808], [4.256, 7.725, 7.776], [8.658, 6.733, 9.815], [8.824, 7.904, 12.19], [6.817, 6.023, 8.152], [4.756, 6.283, 16.962], [6.394, 7.72, 10.979], [5.99, 9.216, 13.046], [5.548, 0.784, 9.499], [9.848, 2.943, 7.951], [9.446, 10.3, 8.189], [3.849, 8.277, 11.816], [4.066, 5.213, 5.772], [2.959, 2.5, 10.402], [5.896, 3.523, 7.804], [5.955, 1.586, 5.879], [10.474, 4.151, 5.661], [6.244, 3.152, 6.258], [1.408, 8.662, 8.012], [2.59, 8.597, 5.771], [10.284, 9.016, 6.049], [8.441, 7.936, 7.549], [6.948, 3.51, 11.712], [9.626, 0.985, 10.453], [6.064, 0.06, 6.492], [7.864, 3.404, 6.072], [1.165, 8.214, 6.479], [2.559, 4.74, 5.325], [1.379, 4.453, 7.828], [7.172, 1.141, 9.434], [1.227, 9.285, 11.53], [1.242, 4.994, 6.276], [0.971, 6.608, 6.308], [0.477, 4.61, 10.166], [9.223, 1.402, 12.051], [8.521, 0.242, 9.516], [5.281, 10.14, 10.609], [6.884, 4.014, 10.146], [9.262, 3.897, 6.736], [3.867, 6.323, 8.565], [2.516, 6.364, 9.465], [5.434, 0.229, 7.992], [4.122, 8.143, 6.177], [1.7, 6.284, 11.946], [6.134, 4.733, 8.866], [9.126, 5.378, 7.378], [7.634, 10.082, 6.335], [3.843, 5.244, 7.371], [3.408, 5.526, 15.661], [5.62, 7.691, 20.859], [5.619, 10.415, 20.665], [3.712, 8.954, 15.656], [9.12, 7.691, 20.857], [7.372, 5.205, 22.62], [2.024, 10.485, 18.459], [9.249, 0.933, 17.071], [9.122, 10.414, 20.666], [0.369, 2.764, 22.67], [9.12, 3.912, 22.247], [9.09, 10.191, 18.536], [8.007, 2.435, 17.306], [3.869, 5.206, 22.62], [9.118, 2.44, 20.857], [2.067, 8.069, 12.828], [3.869, 8.014, 22.672], [7.37, 2.763, 22.675], [8.856, 5.563, 18.352], [9.348, 7.168, 17.119], [2.321, 1.312, 16.918], [9.121, 9.161, 22.249], [0.37, 8.013, 22.672], [0.371, 10.456, 22.622], [5.994, 2.273, 17.2], [6.476, 7.498, 17.31], [6.715, 6.747, 13.976], [4.116, 2.051, 14.339], [3.606, 3.751, 17.02], [7.215, 6.556, 19.05], [0.29, 6.218, 19.013], [0.369, 5.206, 22.62], [2.121, 3.911, 22.247], [7.542, 5.072, 14.57], [3.877, 0.897, 19.026], [8.2, 8.84, 14.531], [7.37, 10.454, 22.622], [2.803, 9.831, 14.211], [5.071, 8.516, 18.355], [9.122, 5.165, 20.663], [5.736, 4.056, 14.88], [2.121, 10.414, 20.665], [5.621, 5.165, 20.664], [5.621, 2.44, 20.86], [7.438, 1.03, 19.024], [5.621, 3.912, 22.247], [7.37, 6.576, 21.146], [0.543, 1.267, 19.022], [9.774, 4.004, 17.235], [4.734, 0.024, 16.631], [2.121, 2.44, 20.857], [5.801, 8.477, 15.563], [3.87, 2.764, 22.673], [3.87, 1.325, 21.148], [4.197, 1.911, 16.316], [7.371, 8.013, 22.674], [2.119, 5.165, 20.664], [2.12, 9.161, 22.248], [0.341, 9.148, 18.572], [1.742, 5.769, 16.721], [0.369, 6.575, 21.146], [5.621, 9.162, 22.249], [0.369, 1.325, 21.147], [2.12, 7.692, 20.856], [3.87, 10.455, 22.623], [2.345, 8.845, 17.138], [2.595, 1.444, 11.541], [0.727, 7.391, 17.466], [3.13, 7.257, 14.691], [7.369, 1.326, 21.149], [3.87, 6.576, 21.146], [5.671, 10.369, 18.492], [1.439, 3.386, 17.879], [0.812, 3.099, 15.429], [7.311, 5.593, 16.72], [3.407, 4.454, 13.933], [1.677, 1.419, 13.669], [8.422, 3.074, 15.384], [5.586, 4.477, 18.316], [1.44, 10.165, 9.647], [7.459, 9.236, 17.889], [7.73, 3.819, 18.717]]}, "structure_after_r2SCAN": {"cell_angstrom": [10.5, 10.5, 28.0], "elements": "O Si Si O O O Si O O O O Si O Si Si O Si Si O O O Si Si O O O O O O O O O Si O O O Si Si O O O Si O O O O Si O Si O Si O O O O Si O O Si Si O O Si Si O O Si O Si O O O Hf O O Hf O O Hf O O O Hf Hf Hf O O Hf O O Hf O O Hf O O O Hf O O O O O O Hf Hf O O O O O O O O O O O Hf Hf O O O O O O Hf Hf O O Hf O O Hf Hf Hf O O O O Hf O Hf Hf Hf La O O O La O La La O O", "tags": "1101111001111010111110111011011110010100000000110000011001111100100100001221221122211221221112221111111221112112122212211121221222112222211112211111111111", "positions_angstrom": [[1.641, 2.342, 9.285], [1.91, 5.363, 10.632], [0.545, 3.571, 8.925], [9.478, 10.551, 12.832], [10.436, 2.403, 12.567], [7.799, 2.05, 11.87], [4.737, 3.474, 13.586], [4.433, 6.752, 5.338], [5.133, 9.379, 5.834], [8.194, 9.363, 10.147], [4.908, 5.547, 9.55], [8.101, 7.882, 10.79], [0.433, 8.532, 13.917], [8.955, 9.348, 6.975], [6.854, 8.353, 14.085], [5.259, 4.156, 5.394], [9.996, 3.768, 15.272], [9.515, 8.977, 13.322], [9.67, 5.168, 14.597], [4.403, 1.952, 9.666], [7.727, 4.545, 12.528], [8.358, 6.497, 8.228], [5.414, 8.805, 11.54], [5.458, 3.239, 12.156], [2.931, 4.061, 10.767], [4.256, 7.725, 7.776], [8.728, 6.752, 9.796], [8.985, 7.973, 12.134], [6.817, 6.023, 8.152], [4.86, 6.208, 16.82], [6.494, 7.707, 10.959], [6.094, 9.249, 12.971], [5.568, 0.794, 9.486], [9.848, 2.943, 7.951], [9.446, 10.3, 8.189], [3.963, 8.201, 11.762], [4.066, 5.213, 5.772], [2.976, 2.501, 10.347], [5.896, 3.523, 7.804], [5.955, 1.586, 5.879], [10.474, 4.151, 5.661], [6.244, 3.152, 6.258], [1.408, 8.662, 8.012], [2.59, 8.597, 5.771], [10.284, 9.016, 6.049], [8.441, 7.936, 7.549], [7.003, 3.473, 11.622], [9.663, 1.025, 10.406], [6.064, 0.06, 6.492], [7.864, 3.404, 6.072], [1.165, 8.214, 6.479], [2.559, 4.74, 5.325], [1.379, 4.453, 7.828], [7.189, 1.163, 9.405], [1.356, 9.34, 11.544], [1.242, 4.994, 6.276], [0.971, 6.608, 6.308], [0.476, 4.602, 10.168], [9.309, 1.461, 12.002], [8.536, 0.271, 9.502], [5.327, 10.134, 10.58], [6.948, 3.988, 10.073], [9.262, 3.897, 6.736], [3.867, 6.323, 8.565], [2.512, 6.354, 9.452], [5.434, 0.229, 7.992], [4.122, 8.143, 6.177], [1.722, 6.277, 11.926], [6.134, 4.733, 8.866], [9.126, 5.378, 7.378], [7.634, 10.082, 6.335], [3.843, 5.244, 7.371], [3.521, 5.453, 15.49], [5.739, 7.624, 20.629], [5.738, 10.347, 20.435], [3.861, 8.875, 15.522], [9.238, 7.623, 20.627], [7.49, 5.137, 22.39], [2.126, 10.408, 18.24], [9.357, 0.849, 16.834], [9.241, 10.346, 20.436], [0.488, 2.696, 22.44], [9.239, 3.844, 22.017], [9.195, 10.122, 18.307], [8.116, 2.356, 17.071], [3.988, 5.138, 22.39], [9.237, 2.372, 20.627], [2.194, 8.052, 12.765], [3.988, 7.946, 22.442], [7.488, 2.696, 22.445], [8.977, 5.479, 18.137], [9.429, 7.093, 16.902], [2.416, 1.219, 16.7], [9.24, 9.093, 22.019], [0.489, 7.945, 22.442], [0.49, 10.388, 22.392], [6.106, 2.207, 16.968], [6.582, 7.421, 17.152], [6.935, 6.784, 13.827], [4.167, 2.018, 14.163], [3.7, 3.672, 16.851], [7.345, 6.481, 18.845], [0.403, 6.158, 18.776], [0.488, 5.138, 22.39], [2.239, 3.843, 22.017], [7.635, 5.056, 14.418], [3.985, 0.853, 18.804], [8.318, 8.937, 14.448], [7.488, 10.386, 22.392], [2.967, 9.763, 14.09], [5.153, 8.475, 18.145], [9.24, 5.097, 20.433], [5.766, 4.083, 14.705], [2.24, 10.346, 20.435], [5.739, 5.098, 20.434], [5.739, 2.372, 20.63], [7.559, 0.977, 18.798], [5.739, 3.844, 22.017], [7.488, 6.508, 20.916], [0.646, 1.197, 18.805], [9.864, 3.934, 16.996], [4.855, -0.025, 16.43], [2.239, 2.372, 20.627], [5.934, 8.413, 15.432], [3.989, 2.696, 22.443], [3.988, 1.257, 20.918], [4.286, 1.847, 16.117], [7.489, 7.945, 22.444], [2.238, 5.097, 20.434], [2.239, 9.093, 22.018], [0.429, 9.083, 18.328], [1.835, 5.692, 16.503], [0.488, 6.508, 20.916], [5.74, 9.094, 22.019], [0.487, 1.257, 20.917], [2.238, 7.624, 20.626], [3.989, 10.387, 22.393], [2.459, 8.768, 16.963], [2.616, 1.428, 11.467], [0.814, 7.329, 17.213], [3.271, 7.194, 14.551], [7.488, 1.258, 20.918], [3.988, 6.508, 20.916], [5.788, 10.317, 18.273], [1.521, 3.301, 17.653], [0.898, 2.999, 15.239], [7.401, 5.512, 16.54], [3.444, 4.424, 13.751], [1.661, 1.253, 13.545], [8.509, 3.008, 15.152], [5.702, 4.38, 18.107], [1.408, 10.2, 9.604], [7.554, 9.163, 17.714], [7.854, 3.732, 18.5]]}, "run_times": ["melt and quench of 2 cells with the learned potential PET-MAD, 64 runs (154 atoms): 1,943 to 4,357 s each on 4 vCPUs (AMD EPYC, Intel Xeon).", "r²SCAN relaxation, 128 runs (154 atoms): 103 to 865 s each on 16 vCPUs (AMD EPYC, Intel Xeon).", "HSE06 single point, 4 runs (154 atoms): 361 to 417 s each on 16 vCPUs (AMD EPYC)."]}